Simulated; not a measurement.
{"formula": "YNbO2(TeO3)2", "space_group": "Cmce", "property": "point defect", "of": {"defect": "O vacancy", "site": ["O", "8f", 0, 0.0289, 0.2703]}, "method": {"name": "r²SCAN supercell at one k-point, searched from several starting structures in PBEsol, corrected for its size, and set against HSE06's band edges", "program": "VASP 6.6.1, with our DFT code for the band edges and the permittivity, and pydefect 0.10.1 for the correction", "known_error": "Seven anion vacancies' levels were 0.6 eV from measured ones on average; formation energies were 0.5 eV off for Schottky and Frenkel pairs, nearly all in halides, and a like calculation of neutral oxygen vacancies was 0.8 eV off."}, "notes": ["The remaining notes are on the crystal's structure and ground state.", "The gap in r²SCAN is typically 20 to 30% too narrow, by our tests."], "caution": "Some of these results are doubtful; see the notes after them.", "values": {"stable_charges": null, "transition_levels": null, "formation_energy_with_fermi_level_at_valence_band_top_eV": null, "formation_energy_with_fermi_level_in_mid_gap_eV": null}, "structure": {"cell": {"a": 7.616, "b": 8.015, "c": 21.968}, "sites": [["Y", "8d", 0.2476, 0, 0], ["Nb", "8e", 0.25, 0.0043, 0.25], ["Te", "8f", 0, 0.1781, 0.1307], ["Te", "8f", 0, 0.1922, 0.3936], ["O", "8e", 0.25, 0.2793, 0.25], ["O", "8f", 0, 0.0153, 0.5645], ["O", "8f", 0, 0.0289, 0.2703], ["O", "8f", 0, 0.0707, 0.0555], ["O", "16g", 0.1858, 0.0403, 0.1605], ["O", "16g", 0.1902, 0.2424, 0.9432]], "relaxed_in": "r²SCAN", "starting_structure": "a calculated one from the Materials Project"}, "ground_state": {"method": "r²SCAN", "program": "our DFT code", "energy_above_hull_meV_per_atom": 0, "magnetic_order": "none"}, "notes_on_the_results": {"notes": ["By its imaginary polar vibration the perfect crystal would distort at 0 K, and these numbers are for the undistorted form.", "Charges from +2 to 0 were calculated, in a supercell of 192 atoms whose images lie 11.1 Å apart. There, at one mean-value k-point, away from Γ, VASP relaxed nine defect structures with PBEsol, and then, with r²SCAN, the best at each charge that the defect held. A relaxation stops, often at its first step in the second functional, once it is predicted to gain under 4 meV more in the first or 8 meV in the second, and that gain is counted. One that runs out of steps may have up to 50 meV left. The size correction (after Kumagai and Oba) uses a static permittivity taken as 12 to over 200 by axis. In our DFT code's perturbation theory with r²SCAN a polar vibration is imaginary, at 72i cm⁻¹, so the crystal has no static permittivity of its own, and that vibration is taken as real and very soft. Of three sites it is on the one that is lowest at a charge of +2, by 0.26 and 0.92 eV in PBEsol. Its other charges were started only there, and on another site its levels may differ. Of the six sites that O has, only three were calculated.", "The band edges are HSE06's, by our DFT code, 4.0 eV apart. Aligned by the mean electrostatic potential, HSE06's valence-band top lies 0.73 eV below r²SCAN's, and its conduction-band bottom 0.34 eV above r²SCAN's, whose gap is 2.93 eV with the supercell's settings. These values leave out spin–orbit coupling, which hardly changes the ground state's gap. Unless it is said below, a deep level stays put while those edges move, so its depth changes by that edge's shift.", "The defect's levels aren't settled, since the perfect crystal itself gains by the distortion that the defect sets off.", "What follows is what came out all the same, and none of it is settled. Started from the distortion around one of the defect's states, the perfect supercell falls by 0.28 eV in PBEsol, and each state's energy may hold a gain of that kind. As the Fermi level rises through the gap, the defect's charge goes from +2 to 0. (+2/0) lies 3.23 eV above the valence-band top and 0.77 eV below the conduction-band bottom. It takes more than one electron at once (negative U), and there the charge +1 lies 0.23 eV higher.", "At a charge of +2, its 2 nearest Nb (at first 1.97 Å away) move about 0.25 Å outwards. At a charge of 0, its 2 nearest Nb (at first 1.97 Å away) move about 0.25 Å outwards.", "Formation energy, not settled: 1.22 eV with the Fermi level in mid-gap (−2.79 eV at the valence-band top and 3.68 eV at the conduction-band bottom), under the conditions of growth that favour the defect most, with a chemical potential, counted from the element at 0 K, of −1.63 eV for O, in equilibrium with elemental Te and solid YNbO₄ from the Materials Project. Under the conditions that favour it least, it costs 0.53 eV more. Where the energy is below zero, the defect would form until it had moved the Fermi level.", "At a charge of 0 the defect can capture a hole from the valence-band top, which frees 3.00 eV. Its luminescence isn't settled, since its levels aren't, so these numbers are only for information. The atoms then move, by 5.3 amu^½ Å in mass-weighted distance, and give 1.15 eV to phonons, so the emission peaks at 1.86 eV. Of that relaxation, 0.22 eV is the correction for the cell's size, mostly for the ions' polarisation beyond it. The motion and its forces are only those within the cell. By the forces that set off that motion, the phonons' mean energy is 52 meV, and so the Huang–Rhys factor is 22. That makes the band 0.58 eV wide at half its height in the cold, and 0.66 eV at 300 K. The two states' parabolas cross 0.75 eV up, which is the classical barrier to capture without light. Any error in HSE06's gap passes into these energies. This capture is at the level (+1/0), 3.00 eV above the valence-band top and 1.00 eV below the conduction-band bottom. That isn't among the levels above, since the state at a charge of +1 misses being stable by 0.23 eV where it comes nearest. In that state, with one unpaired electron and 51% of the atoms' spin on one Te, its 2 nearest Nb (at first 1.97 Å away) move about 0.25 Å outwards.", "No run was made at a negative charge, since the search stops where PBEsol shows no level of the defect's own for more electrons, so such a state isn't ruled out. Not every starting structure settled in the search for a distortion that traps an electron at a charge of +2, so a lower state at a charge of +1 may have been missed.", "These further numbers aren't settled. At a charge of +1 the search for a trapped electron found one that is bound by 0.91 eV, but without the electron that structure relaxes in PBEsol to 0.27 eV below the counted one at +2. The distortion that traps the electron costs 0.97 eV, so that its light would peak at 2.12 eV."]}, "run_times": {"this_property": ["Our DFT code, r²SCAN single point (48 atoms, 16 k-points): 20 s on 4 vCPUs (Intel Xeon 6975P-C).", "Our DFT code, HSE06 single point (48 atoms, 16 k-points): 2.5 min on 32 vCPUs (Intel Xeon).", "Our DFT code, r²SCAN single point with band energies (48 atoms, 36 k-points, bands at 4 k-points): 58 s on 4 vCPUs (Intel Xeon Platinum 8488C).", "Our DFT code, r²SCAN DFPT Γ-point phonons, permittivity and Born charges with their ground state (48 atoms, 16 k-points, further k-points of its own for the field's response): 9 s on one H100 GPU.", "pydefect, finite-size charge corrections, 15 runs: 3 to 62 s each on 4 vCPUs, summing to 3.4 min.", "Its runs, timed or not, include those on the perfect crystal, and any on an element, but not those behind its hull of competing phases."]}}